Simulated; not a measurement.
{"formula": "La2Zn2Sn", "space_group": "P4/mbm", "property": "Mössbauer parameters", "of": {"nucleus": "119Sn"}, "method": {"name": "r²SCAN", "program": "dft", "known_error": "In our tests its isomer shifts missed 27 measured ones by 0.12 mm/s on average, and its splittings were typically a quarter off, and too large for tin(II)."}, "notes": ["The parameters are for atoms at rest. Velocities are for the γ ray of 23.87 keV. The splitting has the sign of eQVzz, for the excited level's tabulated quadrupole moment Q of −132 mb (Stone, IAEA, INDC(NDS)-0833, 2021).", "The isomer shift is against CaSnO₃ or SnO₂, from the density at the nucleus by a straight line that is fitted to the measured shifts of 27 sites. How well it ranks similar crystals hasn't been tested.", "Spin–orbit coupling is left out, which can move the gradients at and beside Sn. In our tests it moved some heavy elements' by next to nothing, and Bi's in Bi₂Se₃ by over half."], "structure": {"cell": {"a": 7.333, "c": 4.773}, "sites": [["La", "4g", 0.1748, 0.6748, 0], ["Zn", "4h", 0.3789, 0.8789, 0.5], ["Sn", "2b", 0, 0, 0.5]], "relaxed_in": "r²SCAN", "starting_structure": "a calculated one from the Alexandria database"}, "values": {"sites": {"Sn": {"isomer_shift_mm_per_s": 1.78, "quadrupole_splitting_mm_per_s": 0.87, "Vzz_1e21_V_per_m2": -10.5, "asymmetry": 0, "Vzz_axis": "along c"}}}, "ground_state": {"method": "r²SCAN", "program": "dft", "energy_above_hull_meV_per_atom": 77, "magnetic_order": "none"}, "notes_on_the_results": {"notes": ["By Löwdin's projections, Sn's valence shell holds 1.50 s and 3.42 p electrons, of which the p orbital along the axis of Vzz holds 1.15 electrons, and the two across it 1.13 each on average. These counts move charge from anions to cations, so they compare only between sites with like neighbours, and to about 0.03 electron. In our tests an imbalance of under 0.2 electron followed the gradient poorly. In a few test crystals an s electron was worth about +3.6 mm/s of shift, and a p electron −0.4."]}, "run_times": {"this_property": ["r²SCAN single point with electric field gradients, 2 runs (10 atoms): 7 s (720 k-points) and 14 s (1,536 k-points) on 16 vCPUs (AMD EPYC).", "r²SCAN single point (10 atoms, 350 k-points): 55 s on 4 vCPUs (Intel Xeon).", "Together these used 9.3 vCPU-minutes."]}}